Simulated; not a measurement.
{"material": "amorphous SiO₂/largely crystalline HfO₂ with an oxide layer of 75% Al and 25% Ho", "family": "dipole layers between amorphous silica and largely crystalline hafnia", "design": {"dopant": "Al", "codopant": "Ho", "share": 25}, "added_cations_1e14_per_cm2": {"Al": 5.44, "Ho": 1.81}, "method": "Learned potentials made this structure. NEP89 quenched the two films, and PET-MAD relaxed them, and then, with every mass set to 25 u, melted the middle of the stack at 5000 K, held it at 3200 K for 4.5 ps, cooled it to 1400 K in 9 ps and then to 100 K, and relaxed it. r²SCAN in our DFT code at 500 eV (PAW, Γ point, dipole correction) then relaxed it for up to 12 steps, towards 0.12 eV/Å. Atoms tagged 0 stayed where the potentials put them, and those tagged 2 moved as one body. The undoped stacks' and crystalline oxides' values were calculated beforehand in our DFT code, with the same PAW files. A threshold shift is the vacuum step of a blank, which is the same stack with a layer of HfO₂, less this stack's. The learned potential is poor for open 4f shells, so it melted Y in place of Ho, and only the DFT relaxation tells the two apart. There Ho is trivalent, with its 4f electrons held in the core, so their levels are left out of the gap.", "check_against_measurements": "This method missed its check: for six elements, differences between mean shifts were 0.32 V off, where 0.25 was allowed and predicting no change gives 0.44. That supports a large change's direction, and not its size. The other quantities are unchecked. Measured with Al alone, in other stacks: +40 mV for each 10¹⁴/cm² (Suarez-Segovia et al., IEEE Electron Device Letters), and +0.12 V for 0.56 nm of its oxide (Zheng et al., IEEE Transactions on Electron Devices, 2022). No measured shift was compared for Ho.", "limits": "There is no silicon channel, gate metal or fixed charge, and the layer was put at the interface by hand. The potentials have no explicit long-range electrostatics. PET-MAD's energies favour large dipoles more than r²SCAN's do, so it probably exaggerates differences between layers. The slab's free faces can set its gap. The melt's height is fixed by an assumed volume for each oxide, which the added thickness mostly repeats.", "note": "This is one small glass. Its step scatters from glass to glass by 0.6 to 1.2 V, depending on the layer, so only the mean of many is a prediction. A state's shares are as our DFT code divides it among the atoms, and another division would give other shares.", "caution": "Some of these results are doubtful; see the notes after them.", "zero_of_the_shifts": "The blank only adds HfO₂ to HfO₂, which should shift nothing, yet its vacuum step lies 0.26 ± 0.05 V from that of the stack with no layer, for an unknown cause. So the zero of these shifts is unsure by about that much, and those from the blank were mostly more negative than the measured ones.", "threshold_shift_of_all_cells_V": {"mean": 0.084, "standard_error": 0.072, "cells": 127, "mean_from_the_stack_with_no_layer": 0.348}, "r2SCAN": {"vacuum_step_hafnia_less_silica_eV": -2.982, "slab_gap_eV": 3.499, "highest_filled_state_shares": {"Si": 0.03, "O": 0.97, "Hf": 0.0, "Al": 0.0, "Ho": 0.0}, "lowest_empty_state_shares": {"Si": 0.0, "O": 0.39, "Hf": 0.61, "Al": 0.0, "Ho": 0.0}, "threshold_shift_V": 1.199, "largest_force_left_eV_per_angstrom": 0.079, "dopants": {"Al": {"effective_coordination_number": 4.04, "oxygen_bond_angstrom": 1.786, "share_of_its_oxygens_on_Si": 0.57, "share_of_its_oxygens_on_Hf": 0.52}, "Ho": {"effective_coordination_number": 5.56, "oxygen_bond_angstrom": 2.288, "share_of_its_oxygens_on_Si": 0.5, "share_of_its_oxygens_on_Hf": 0.67}}, "Si_O_Si_bridges": 40, "oxygens_on_one_Si": 17, "O_O_bonds": 0}, "structure_from_the_learned_potentials": {"cell_angstrom": [10.5, 10.5, 29.0], "elements": "Si Si Si O O Si O Si O O O O O Si O Si O Si O O O Si O O Si O O O O O Si Si Si O Si Si O Si O O O O Si O Si O O O O O Si Si O O O Si Si O O O Si O O Si O O O O O O O O O O Hf O Hf Hf Hf O O Hf O O O O O O Hf Hf O Hf Hf O O Hf Hf O O Hf Hf Hf O O O Hf O Hf O Hf Hf O O O O O Hf O O Hf O O O O O O O O O O Hf O O O O O Hf O O Hf O O O Hf O Al O O Al O Al Ho O Al O Al O O Al O O O O Ho", "tags": "01111111100001010101110111110010001100111110011111000000000100001001011121112222112112211221212212122121211122121112112211112121121122212122222111111111111111111111", "positions_angstrom": [[6.223, 4.49, 6.712], [6.212, 4.378, 9.849], [8.366, 5.929, 11.479], [5.881, 5.044, 12.647], [3.484, 0.779, 12.904], [0.846, 5.852, 10.765], [1.023, 5.013, 9.387], [3.539, 0.233, 14.424], [1.774, 7.163, 10.609], [4.187, 0.811, 6.061], [7.568, 8.087, 6.163], [6.368, 3.982, 8.24], [7.666, 4.291, 5.964], [8.975, 5.473, 14.519], [9.73, 7.758, 7.644], [2.999, 0.578, 11.364], [4.166, 2.169, 8.256], [9.15, 2.827, 16.271], [9.373, 4.705, 7.898], [8.708, 5.292, 12.941], [9.563, 0.923, 11.642], [9.785, 10.068, 12.444], [4.89, 8.663, 6.516], [1.804, 1.492, 10.851], [7.073, 8.724, 12.118], [7.43, 7.219, 11.68], [6.567, 9.467, 10.758], [5.84, 2.558, 13.671], [3.679, 10.112, 8.355], [10.27, 10.38, 7.372], [5.479, 3.448, 12.446], [9.988, 9.17, 8.386], [6.169, 7.696, 6.972], [6.127, 0.39, 8.537], [6.922, 9.454, 9.178], [4.538, 5.552, 11.837], [9.416, 6.224, 5.615], [9.2, 7.764, 6.109], [9.917, 3.246, 10.276], [9.79, 6.33, 10.842], [3.775, 4.026, 12.321], [2.67, 9.51, 11.122], [1.384, 8.713, 10.56], [8.571, 9.499, 9.063], [10.389, 3.931, 8.911], [4.718, 7.307, 15.317], [5.921, 3.116, 10.897], [7.602, 5.02, 10.373], [0.127, 9.01, 11.537], [5.939, 8.728, 13.267], [9.216, 4.729, 6.268], [3.746, 9.859, 6.735], [6.428, 7.874, 8.596], [5.076, 3.48, 6.106], [2.205, 9.547, 6.194], [0.645, 10.102, 6.039], [0.906, 2.618, 6.369], [0.977, 9.071, 9.006], [0.717, 1.18, 5.567], [4.935, 5.412, 10.251], [3.995, 2.358, 6.635], [5.842, 6.102, 6.674], [2.51, 2.918, 6.243], [4.596, 0.791, 9.018], [4.374, 0.897, 10.579], [0.59, 2.769, 7.989], [10.373, 3.712, 5.692], [8.36, 9.396, 12.804], [10.183, 8.895, 5.343], [7.633, 3.668, 16.627], [8.234, 1.354, 16.24], [3.892, 6.832, 12.506], [9.723, 4.639, 21.834], [6.199, 1.166, 17.935], [8.02, 4.752, 18.257], [1.014, 6.149, 19.998], [0.974, 0.504, 22.127], [6.223, 8.412, 23.224], [2.719, 3.166, 23.227], [6.223, 9.886, 21.835], [4.344, 3.163, 19.868], [9.56, 1.92, 19.497], [6.222, 1.914, 21.642], [0.953, 1.023, 19.954], [4.606, 8.435, 19.812], [4.471, 1.869, 23.599], [0.972, 1.874, 23.6], [4.352, 0.597, 19.806], [6.242, 2.345, 19.573], [9.722, 3.168, 23.227], [2.724, 9.889, 21.841], [9.851, 7.304, 19.57], [6.219, 3.164, 23.226], [6.529, 6.46, 17.816], [0.972, 7.122, 23.6], [9.726, 8.417, 23.228], [6.548, 7.507, 16.128], [2.723, 1.916, 21.641], [4.807, 0.457, 15.353], [4.472, 0.502, 22.126], [4.47, 5.751, 22.12], [7.8, 10.34, 17.71], [6.226, 7.162, 21.637], [4.315, 5.92, 19.982], [7.968, 1.869, 23.598], [1.106, 10.029, 18.063], [9.437, 6.459, 17.762], [2.774, 1.969, 19.529], [7.973, 7.119, 23.593], [0.972, 5.756, 22.124], [6.484, 7.594, 19.512], [0.968, 4.316, 23.653], [8.02, 6.11, 19.996], [2.273, 3.578, 18.357], [6.105, 4.129, 18.576], [4.471, 4.31, 23.648], [2.278, 2.826, 16.372], [8.241, 8.711, 16.39], [9.728, 1.918, 21.643], [2.723, 8.415, 23.226], [3.057, 9.001, 17.876], [3.028, 6.288, 17.768], [0.635, 8.588, 16.686], [7.902, 0.803, 19.867], [7.971, 4.312, 23.649], [8.18, 8.654, 19.266], [9.725, 9.889, 21.84], [6.016, 9.059, 17.781], [8.075, 3.337, 19.792], [6.222, 4.636, 21.834], [2.796, 7.338, 19.522], [9.755, 0.328, 18.143], [4.474, 7.117, 23.593], [2.721, 7.166, 21.64], [9.733, 7.168, 21.64], [2.407, 1.053, 17.755], [7.971, 5.751, 22.122], [0.962, 8.649, 19.499], [2.719, 4.638, 21.838], [7.972, 0.501, 22.127], [4.474, 9.559, 23.651], [7.971, 9.561, 23.652], [0.975, 9.564, 23.657], [4.139, 4.596, 18.383], [0.189, 2.123, 15.882], [4.446, 8.006, 13.657], [1.302, 5.101, 12.1], [10.104, 6.586, 14.976], [0.239, 2.134, 11.326], [0.879, 2.584, 13.011], [0.667, 1.402, 14.32], [6.023, 2.231, 15.801], [2.219, 4.092, 14.885], [4.558, 9.755, 18.602], [7.629, 6.172, 15.223], [2.032, 3.962, 13.141], [3.179, 9.102, 14.351], [9.673, 3.238, 17.878], [9.679, 7.597, 16.332], [4.238, 3.339, 16.685], [0.059, 10.384, 13.835], [2.301, 1.124, 15.078], [9.392, 4.0, 15.072], [2.621, 7.64, 16.095]]}, "structure_after_r2SCAN": {"cell_angstrom": [10.5, 10.5, 29.0], "elements": "Si Si Si O O Si O Si O O O O O Si O Si O Si O O O Si O O Si O O O O O Si Si Si O Si Si O Si O O O O Si O Si O O O O O Si Si O O O Si Si O O O Si O O Si O O O O O O O O O O Hf O Hf Hf Hf O O Hf O O O O O O Hf Hf O Hf Hf O O Hf Hf O O Hf Hf Hf O O O Hf O Hf O Hf Hf O O O O O Hf O O Hf O O O O O O O O O O Hf O O O O O Hf O O Hf O O O Hf O Al O O Al O Al Ho O Al O Al O O Al O O O O Ho", "tags": "01111111100001010101110111110010001100111110011111000000000100001001011121112222112112211221212212122121211122121112112211112121121122212122222111111111111111111111", "positions_angstrom": [[6.223, 4.49, 6.712], [6.208, 4.36, 9.806], [8.382, 5.938, 11.329], [5.777, 4.93, 12.626], [3.37, 0.766, 12.821], [0.832, 5.86, 10.682], [1.066, 4.957, 9.368], [3.377, 0.165, 14.313], [1.81, 7.121, 10.511], [4.187, 0.811, 6.061], [7.568, 8.087, 6.163], [6.368, 3.982, 8.24], [7.666, 4.291, 5.964], [9.153, 5.554, 14.316], [9.73, 7.758, 7.644], [2.948, 0.522, 11.276], [4.166, 2.169, 8.256], [8.978, 2.857, 15.983], [9.373, 4.705, 7.898], [8.777, 5.334, 12.784], [9.515, 0.794, 11.539], [9.746, 9.949, 12.359], [4.89, 8.663, 6.516], [1.722, 1.352, 10.706], [7.028, 8.639, 12.083], [7.367, 7.16, 11.574], [6.525, 9.444, 10.766], [5.686, 2.369, 13.47], [3.679, 10.112, 8.355], [10.27, 10.38, 7.372], [5.371, 3.348, 12.31], [9.988, 9.17, 8.386], [6.169, 7.696, 6.972], [6.127, 0.39, 8.537], [6.915, 9.451, 9.172], [4.492, 5.49, 11.752], [9.416, 6.224, 5.615], [9.2, 7.764, 6.109], [9.878, 3.232, 10.254], [9.779, 6.368, 10.656], [3.682, 3.962, 12.148], [2.701, 9.433, 11.094], [1.405, 8.663, 10.521], [8.571, 9.499, 9.063], [10.389, 3.931, 8.911], [4.486, 7.208, 15.146], [5.889, 3.071, 10.79], [7.608, 4.957, 10.327], [0.148, 8.893, 11.521], [5.937, 8.543, 13.32], [9.216, 4.729, 6.268], [3.746, 9.859, 6.735], [6.428, 7.874, 8.596], [5.076, 3.48, 6.106], [2.205, 9.547, 6.194], [0.645, 10.102, 6.039], [0.906, 2.618, 6.369], [0.977, 9.071, 9.006], [0.717, 1.18, 5.567], [4.953, 5.406, 10.192], [3.995, 2.358, 6.635], [5.842, 6.102, 6.674], [2.51, 2.918, 6.243], [4.596, 0.791, 9.018], [4.348, 0.899, 10.574], [0.59, 2.769, 7.989], [10.373, 3.712, 5.692], [8.335, 9.266, 12.764], [10.183, 8.895, 5.343], [7.454, 3.737, 16.218], [8.041, 1.407, 15.958], [3.834, 6.785, 12.363], [9.47, 4.667, 21.474], [6.001, 1.185, 17.632], [7.793, 4.79, 17.89], [0.755, 6.164, 19.652], [0.72, 0.532, 21.768], [5.969, 8.44, 22.864], [2.465, 3.194, 22.867], [5.969, 9.914, 21.475], [4.128, 3.186, 19.531], [9.337, 1.938, 19.163], [5.969, 1.942, 21.282], [0.722, 1.054, 19.63], [4.364, 8.446, 19.411], [4.217, 1.897, 23.24], [0.719, 1.902, 23.24], [4.115, 0.582, 19.447], [6.021, 2.388, 19.232], [9.469, 3.196, 22.867], [2.47, 9.917, 21.481], [9.612, 7.342, 19.214], [5.966, 3.192, 22.866], [6.367, 6.5, 17.398], [0.719, 7.15, 23.24], [9.472, 8.445, 22.869], [6.361, 7.62, 15.748], [2.47, 1.944, 21.281], [4.64, 0.369, 15.254], [4.219, 0.53, 21.766], [4.217, 5.778, 21.76], [7.597, 10.358, 17.401], [5.972, 7.19, 21.278], [4.081, 5.95, 19.617], [7.715, 1.897, 23.238], [0.878, 10.016, 17.699], [9.22, 6.47, 17.446], [2.562, 1.966, 19.202], [7.72, 7.147, 23.233], [0.718, 5.783, 21.764], [6.229, 7.594, 19.12], [0.715, 4.344, 23.293], [7.764, 6.131, 19.643], [2.036, 3.584, 18.059], [5.88, 4.158, 18.188], [4.218, 4.338, 23.288], [2.064, 2.818, 16.124], [8.045, 8.83, 16.09], [9.475, 1.946, 21.283], [2.47, 8.442, 22.867], [2.769, 8.944, 17.52], [2.72, 6.258, 17.414], [0.344, 8.576, 16.406], [7.672, 0.835, 19.559], [7.717, 4.34, 23.289], [7.922, 8.676, 18.936], [9.472, 9.917, 21.48], [5.783, 9.057, 17.392], [7.838, 3.364, 19.434], [5.968, 4.664, 21.475], [2.543, 7.36, 19.128], [9.533, 0.34, 17.848], [4.22, 7.145, 23.233], [2.468, 7.194, 21.28], [9.48, 7.196, 21.281], [2.223, 1.024, 17.465], [7.718, 5.779, 21.762], [0.709, 8.678, 19.174], [2.466, 4.666, 21.478], [7.719, 0.528, 21.767], [4.221, 9.587, 23.292], [7.718, 9.589, 23.292], [0.721, 9.592, 23.297], [3.903, 4.606, 18.044], [0.002, 2.085, 15.64], [4.306, 7.958, 13.526], [1.205, 5.15, 12.062], [10.376, 6.585, 14.795], [0.172, 2.015, 11.18], [0.804, 2.518, 12.834], [0.536, 1.342, 14.128], [5.836, 2.224, 15.58], [2.089, 4.11, 14.671], [4.279, 9.748, 18.178], [7.941, 6.493, 15.047], [1.942, 3.906, 12.946], [3.008, 9.044, 14.17], [9.46, 3.271, 17.577], [9.382, 7.574, 15.961], [4.033, 3.282, 16.419], [-0.009, 10.281, 13.753], [2.136, 1.069, 14.922], [9.417, 4.09, 14.919], [2.15, 7.445, 15.673]]}, "notes_on_the_results": {"known_limit": "Where our DFT code holds a lanthanide's 4f shell in the core, it uses pslibrary's PAW files with an added f projector. That projector was set by agreement with VASP, so a repeat in VASP isn't wholly independent. "}, "run_times": ["melt and quench of 2 cells with the learned potential PET-MAD, 64 runs (164 atoms): 3,241 to 6,886 s each on 4 vCPUs (AMD EPYC, Intel Xeon).", "r²SCAN relaxation in our DFT code, 128 runs (164 atoms): 120 to 968 s each on 16 vCPUs (AMD EPYC, Intel Xeon).", "HSE06 single point in our DFT code, 4 runs (164 atoms): 566 to 756 s each on 16 vCPUs (AMD EPYC, Intel Xeon)."]}